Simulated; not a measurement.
{"formula": "GdRuSi", "space_group": "P4/nmm", "property": "Mössbauer parameters", "of": {"nucleus": "99Ru"}, "method": {"name": "r²SCAN", "program": "dft", "known_error": "In our tests its isomer shifts missed 11 measured ones by 0.06 mm/s on average, of a range of 1.9."}, "notes": ["The parameters are for atoms at rest. Velocities are for the γ ray of 89.4 keV. The coupling is eQVzz, for the excited level's tabulated quadrupole moment Q of +231 mb (Stone, IAEA, INDC(NDS)-0833, 2021).", "The hyperfine field rests on the calculated magnetic order, leaves out its orbital and dipolar parts, which can be as large, and isn't given as a value. In our tests on two oxides, with parallel spins, it was 0.9 and 2.9 times the measured one.", "The isomer shift is against Ru metal, from the density at the nucleus by a straight line that is fitted to the measured shifts of 11 sites. Four of those are complex ions, which we calculated in salts of our own choice. We haven't compared this nucleus's calculated couplings with measured ones.", "Spin–orbit coupling is left out, which can move the gradients at and beside Gd. In our tests it moved some heavy elements' by next to nothing, and Bi's in Bi₂Se₃ by over half.", "The gradients are those of the magnetic state, whose order, uneven filling of the orbitals or slight distortion can give a site a gradient or an asymmetry that the structure's symmetry forbids.", "The remaining notes are on the crystal's structure and ground state.", "r²SCAN can choose the wrong magnetic order in a metal."], "caution": "The crystal's structure or ground state is in some doubt; see the notes after the results.", "structure": {"origin_choice": 2, "cell": {"a": 4.185, "c": 6.72}, "sites": [["Gd", "2c", 0.25, 0.25, 0.3225], ["Ru", "2a", 0.75, 0.25, 0], ["Si", "2c", 0.25, 0.25, 0.8212]], "relaxed_in": "r²SCAN", "starting_structure": "a measured one from the Crystallography Open Database"}, "values": {"sites": {"Ru": {"isomer_shift_mm_per_s": -0.25, "quadrupole_coupling_mm_per_s": 0.59, "Vzz_1e21_V_per_m2": 7.62, "asymmetry": 0, "Vzz_axis": "along c", "contact_hyperfine_field_T": null}}}, "ground_state": {"method": "r²SCAN", "program": "dft", "energy_above_hull_meV_per_atom": 0, "magnetic_order": "ferromagnetic"}, "notes_on_the_results": {"notes": ["At Ru the calculation gives a contact hyperfine field of +0.9 T, counted as positive along the crystal's net spin moment.", "By Löwdin's projections, Ru's d orbitals hold 7.52 electrons, and dxy + dx²−y² − (dxz + dyz)/2 − dz² is −0.19, with z along the axis of Vzz. These counts move charge from anions to cations, so they compare only between sites with like neighbours, and to about 0.03 electron. A positive imbalance makes Vzz more positive, but uneven p orbitals, which aren't counted, often outweigh it.", "The remaining notes are on the crystal's structure and ground state.", "Learned potentials relaxed some other structures of this formula and put them higher, and DFT didn't calculate them, so one may still be lower."]}, "run_times": {"this_property": ["r²SCAN single point with electric field gradients, 2 runs (6 atoms, spin-polarised): 32 s (1,536 k-points) and 48 s (3,388 k-points) on 16 vCPUs (AMD EPYC).", "r²SCAN single point (6 atoms, 784 k-points, spin-polarised): 60 s on 4 vCPUs (AMD EPYC).", "Together these used 25 vCPU-minutes."]}}